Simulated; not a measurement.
{"material": "Fddd TiGe₂(010) on P-6m2 WN(0001)", "family": "joints between two conductors", "design": {"substrate": "WN", "film": "TiGe2", "fit": 1}, "method": "One abrupt interface between two stoichiometric slabs in vacuum, at 0 K, with the film strained to the substrate. Indices are on the axes of each space group's standard setting. Each crystal was relaxed beforehand in r²SCAN+rVV10 in VASP. The learned potential PET-MAD ranked its faces and endings, and with D3 chose the arrangement, and but for magnetic metals and some other magnets set the film's thinning and inner displacements and each slab's far face, which DFT holds as they are. r²SCAN+rVV10 in our DFT code (PAW, 480 eV, dipole correction) relaxed up to 6 Å on each side of the interface, and the same atoms of each slab alone, for up to three pairs of endings. The values are those of the pair with the highest work of separation less the cost of its two cuts, which is the potential's less what the bare slabs gain in DFT.", "check_against_measurements": {"summary": "The works were compared with published values for 30 pairs. The 6 pairs of solid elements, whose values rest on estimated surface energies, were 0.27 J/m² off (root mean square), but the 24 of a metal on a carbide, nitride or boride, mostly measured as liquid drops and then raised by 28% (the median by which the solid metals' calculated surface energies exceed their liquids' measured surface tensions), were 1.3 J/m² too high on average, and their differences hardly beat predicting none (1.15 against 1.26 J/m²). The work functions of 41 faces, nearly all of elements, were 0.31 eV off, and 0.11 eV too low on average. Works between other compounds, and the distance, are unchecked. About a fifth of the library was added after this comparison: most of its magnets, ordered alloys and semimetals, every crystal of over 24 atoms, and those with Pr, Nd or a noble gas.", "properties": {"work of separation": {"bar": "missed, with an error in a change of 1.18 J/m², against a bar of 0.45 and 1.44 for predicting no change", "least_change_taken_as_resolved": "1.45 J/m²"}, "contact potential": {"bar": "missed, with an error in a change of 0.41 eV, against a bar of 0.30 and 0.82 for predicting no change", "least_change_taken_as_resolved": "0.45 eV"}}}, "warnings": ["Nothing tests how far the two crystals would react in time, or whether this interface could be grown. Other faces, endings or oxygen contents can give very different values."], "caution": "Some of these results are doubtful; see the notes after them.", "substrate": {"formula": "WN", "space_group": "P-6m2", "lattice_lengths_A": [2.845, 2.845, 2.888], "face": "(0001)", "cells_in_the_ending": 1, "outer_planes_before_relaxing": "W, N at 1.4 Å, W at 2.9 Å", "on_the_relaxed_bare_face": "each element's outermost atom lies at a depth of 0.0 Å for W and 1.4 Å for N", "bare_work_function_eV": 5.29}, "film": {"formula": "TiGe2", "space_group": "Fddd", "lattice_lengths_A": [5.016, 8.589, 8.74], "face": "(010)", "cells_in_the_ending": 1, "outer_planes_before_relaxing": "Ge, Ti at 0.7 Å, Ge at 1.4 Å, Ge at 2.1 Å", "on_the_relaxed_bare_face": "each element's outermost atom lies at a depth of 0.0 Å for Ge and 0.8 Å for Ti", "note": "The lattice lengths are the unstrained crystal's, and the bare levels the strained film's.", "bare_work_function_eV": 4.7}, "fit": "1 cell of TiGe₂(010) on 3 of WN(0001), with [10-1] along [1-100], in 21.0 Å² and 42 atoms; the film is strained by −1.8% and −2.3% in the plane and +1.2% along its normal", "values": {"work_of_separation_J_per_m2": 4.74, "shortest_distance_across_A": 2.53, "contact_potential_eV": -0.59}, "standard_errors": {}, "definitions": {"work_of_separation_J_per_m2": "The energy to part the interface into two relaxed slabs, with the film still strained.", "shortest_distance_across_A": "The shortest distance between an atom of the substrate and one of the film.", "contact_potential_eV": "The film's work function less the substrate's, on the bare faces that join."}, "search": ["the learned potential PET-MAD, with D3's dispersion, relaxed 32 placings of 2 pairs of endings, and has a work of separation of 4.52 J/m² for this one", "WN ends, before relaxing and in one cell of its face, in W, N at 1.4 Å, W at 2.9 Å", "TiGe₂ ends, before relaxing and in one cell of its face, in Ge, Ti at 0.7 Å, Ge at 1.4 Å, Ge at 2.1 Å"], "other_endings": [], "bonding": "shortest distance across 2.53 Å (Ge–W, the film's atom first); contacts within 1.17 times their covalent radii and 0.7 Å of both atoms' shortest: Ge–W 23.8 per nm² at 2.53–2.78 Å, Ti–W 19.0 per nm² at 2.95–3.04 Å", "structure": {"cell_A": [[0.0, 4.927, 0.0], [-4.267, -2.464, 0.0], [0.0, 0.0, 38.4]], "symbols": "N W N W N W N W N W N W N W N W N W N W N W N W Ge Ti Ge Ge Ti Ge Ge Ti Ge Ge Ti Ge Ge Ti Ge Ge Ti Ge", "substrate_atoms": 24, "positions_from_the_learned_potential_A": [[-2.84, 1.65, 7.28], [-2.84, 0.0, 8.41], [-2.84, 1.64, 9.95], [-2.84, 0.0, 11.32], [-2.85, 1.64, 12.75], [-2.85, -0.0, 14.25], [-2.85, 1.67, 15.51], [-2.88, 0.01, 17.82], [-4.26, -0.82, 7.28], [-4.26, -2.46, 8.41], [-4.26, -0.82, 9.95], [-4.27, -2.46, 11.32], [-4.27, -0.82, 12.75], [-0.0, 4.92, 14.16], [-0.03, 1.62, 15.51], [-0.02, 4.89, 17.01], [-1.42, -0.82, 7.28], [-1.42, 2.47, 8.41], [-1.42, -0.82, 9.95], [-1.42, 2.47, 11.32], [-1.43, -0.82, 12.74], [-1.42, 2.45, 14.17], [-1.41, 4.08, 15.5], [-1.46, 2.52, 17.01], [-2.89, 2.41, 31.12], [-0.74, 1.19, 30.36], [-0.76, 3.66, 29.83], [-2.89, -0.03, 29.2], [-2.88, 2.43, 28.27], [-0.75, 1.2, 27.6], [-0.75, 3.67, 26.92], [-2.88, -0.03, 26.19], [-2.88, 2.43, 25.46], [-0.75, 1.2, 24.73], [-0.75, 3.66, 24.02], [-2.88, -0.03, 23.34], [-2.88, 2.43, 22.56], [-0.75, 1.2, 21.84], [-0.76, 3.67, 21.22], [-2.88, -0.03, 20.39], [-2.89, 2.43, 19.62], [-0.75, 1.22, 19.11]], "relaxed_positions_A": [[-2.84, 1.65, 7.28], [-2.84, 0.0, 8.41], [-2.84, 1.64, 9.95], [-2.84, 0.0, 11.32], [-2.84, 1.64, 12.75], [-2.85, -0.0, 14.25], [-2.84, 1.66, 15.51], [-2.84, 0.0, 17.85], [-4.26, -0.82, 7.28], [-4.26, -2.46, 8.41], [-4.26, -0.82, 9.95], [-4.27, -2.46, 11.32], [-4.26, -0.82, 12.75], [0.0, 4.93, 14.17], [-0.01, 1.62, 15.51], [-0.01, 4.9, 17.01], [-1.42, -0.82, 7.28], [-1.42, 2.47, 8.41], [-1.42, -0.82, 9.95], [-1.42, 2.47, 11.32], [-1.42, -0.83, 12.75], [-1.42, 2.45, 14.17], [-1.41, 4.09, 15.5], [-1.46, 2.52, 17.02], [-2.86, 2.44, 31.1], [-0.72, 1.23, 30.35], [-0.74, 3.69, 29.81], [-2.86, 0.0, 29.19], [-2.86, 2.47, 28.26], [-0.73, 1.24, 27.59], [-0.73, 3.7, 26.91], [-2.86, 0.0, 26.18], [-2.86, 2.46, 25.45], [-0.73, 1.23, 24.71], [-0.73, 3.7, 23.96], [-2.86, -0.0, 23.32], [-2.86, 2.46, 22.56], [-0.73, 1.23, 21.83], [-0.73, 3.7, 21.16], [-2.87, 0.01, 20.41], [-2.85, 2.47, 19.61], [-0.73, 1.23, 19.09]], "largest_force_eV_per_A": 0.062}, "notes_on_the_results": {"warnings": ["The crystals have begun to react or mix, and the values include that. These atoms have lost at least half of their shortest bonds to their own crystal, and are bonded to the other: 1 W of WN (from N to Ge)."]}, "run_times": ["structure search with the learned potential PET-MAD and D3 (42 atoms): 105 s on 16 vCPUs (Intel Xeon).", "r²SCAN+rVV10 relaxation of a slab in our DFT code, 3 runs (18 to 42 atoms): 27 to 65 s each on 16 vCPUs (AMD EPYC, Intel Xeon).", "r²SCAN+rVV10 single point of a slab in our DFT code, 3 runs (18 to 42 atoms): 17 to 62 s each on 16 vCPUs (AMD EPYC)."]}